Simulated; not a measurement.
{"formula": "Hf3Mn2Ir", "space_group": "P4/mmm", "property": "magnetic ground state among collinear orders", "method": {"name": "r²SCAN", "program": "dft", "known_error": "On metals of V to Ni other than oxides and halides in our tests, it told rightly whether a magnet has a net moment or is an antiferromagnet in 82 of 96, made strong magnets' net moments 14% too large on average, and gave moments to 13 of 22 that have no magnetic order. Its competing phases and elements may have used any of our builds. Put on one zero, their energies agreed within 0.13 meV per atom in nine of ten, but about one magnetic run in fifty ended in another state."}, "notes": ["The moments are spins alone, and a site's is that within a sphere whose radius is about 0.4 of its atom's shortest bond.", "A label such as Hf1 counts that element's sites, in the structure's order.", "The values with spin–orbit coupling rest on a further run, with no atom moved and the spins started along c. All the others leave it out.", "Moments that are too large can reverse the polarisation's sign, as they do in iron.", "In our tests r²SCAN made most magnetic metals' net moments too large, a few by over half. A weak moment can be several times too large, and even a large one may not be real."], "caution": "Some of these results are doubtful; see the notes after them.", "structure": {"cell": {"a": 3.181, "c": 9.583}, "sites": [["Hf", "1a", 0, 0, 0], ["Hf", "2g", 0, 0, 0.323], ["Mn", "2h", 0.5, 0.5, 0.1672], ["Ir", "1d", 0.5, 0.5, 0.5]], "relaxed_in": "r²SCAN", "starting_structure": "a calculated one from the Alexandria database"}, "values": {"magnetic_order": "ferromagnetic", "kind_of_order_is_decided_in_this_method": true, "net_moment_μB_per_formula_unit": 0.65, "magnetisation_T": 0.078, "site_moments_μB": {"Hf1": -0.15, "Hf2": -0.09, "Mn": 0.63, "Ir": -0.03}, "spin_polarisation_at_fermi_level_percent": -68, "with_spin_orbit": {"sizes_of_spin_moments_μB": {"Hf": 0.11, "Mn": 0.65}, "net_spin_moment_μB_per_formula_unit": 0.68}, "without_it_on_the_same_k_points": {"sizes_of_spin_moments_μB": {"Hf": 0.1, "Mn": 0.6}, "net_spin_moment_μB_per_formula_unit": 0.64}, "list_of_orders": [{"order": "parallel spins", "energy_meV_per_magnetic_atom": 0}, {"order": "spins opposed in none of the Mn–Mn pairs at 3.18 Å, none at 3.20 Å and all at 6.38 Å", "energy_meV_per_magnetic_atom": 5.1}, {"order": "spins opposed in none of the Mn–Mn pairs at 3.18 Å, all at 3.20 Å and none at 6.38 Å (0.5 μB on Mn)", "energy_meV_per_magnetic_atom": 16.4}, {"order": "spins opposed in 1/4 of the Mn–Mn pairs at 3.18 Å, none at 3.20 Å and none at 6.38 Å (0.4 μB on Mn)", "energy_meV_per_magnetic_atom": 17.5}]}, "ground_state": {"method": "r²SCAN", "program": "dft", "energy_above_hull_meV_per_atom": 129}, "notes_on_the_results": {"notes": ["By their coarse meshes of k-points, the list's energies can be several meV off.", "The polarisation is averaged over about 0.1 eV, and is negative since it favours the minority spin.", "This is the lowest state found from 19 collinear starts. The list's distances and energies, per Mn, are from rougher runs with fewer k-points, on the structure relaxed from parallel spins. With the full k-points, and relaxed only where that promised a gain, the best other state lies 4.5 meV per Mn higher. The list leaves out further states, from +18.1 up."]}}